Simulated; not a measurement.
{"series": "Ions by the loss of OMe from TiCl₃₋ₙ(OMe)ₙ, in the gas", "what_changes": "the number of Cl ligands that OMe replaces, n", "about": "These values are gathered from the members' own records, and the series may have further members that aren't given here. A pair of members is compared in the methods that have both. The methods disagree on it if two put it in opposite orders, each by more than any stated margin, and it's otherwise too close to tell if one is within that margin. Signs are counted likewise. A percentage is null where the mean size is within the margin. Agreement between methods doesn't show that they're right.", "quantities": [{"quantity": "the threshold at 0 K of dissociative attachment, with the electron on what is lost, in eV", "methods_and_checks": ["A threshold is the least energy that an electron has to bring for the parts at rest, with no barrier or resonance calculated, and a negative one means that the step gives out energy. Single points in PySCF, in a triple-zeta basis with diffuse functions (quadruple zeta for CCSD(T)), on ωB97X-D3(BJ) structures, with a shared spin–orbit shift and, unless the value is vertical, zero-point energy. A member may never have been made. Each ion has the lowest form that any start reached. Other isomers weren't searched for, and may lie lower. Thresholds of attachment aren't checked against measurements."], "members": [{"member": "e⁻ + TiCl(OMe)2 → TiCl(OMe) + OCH3⁻", "ωB97M-V": 3.04, "PBE0-D3(BJ)": 3.05, "r²SCAN-D4": 3.17, "B2GP-PLYP-D3(BJ)": 3.15, "CCSD(T)": 3.28}, {"member": "e⁻ + Ti(OMe)3 → Ti(OMe)2 + OCH3⁻", "ωB97M-V": 3.08, "PBE0-D3(BJ)": 3.07, "r²SCAN-D4": 3.17, "B2GP-PLYP-D3(BJ)": 3.15, "CCSD(T)": 3.29}], "agreement": {"margin": 0.05, "all methods": {"on_each_member's_sign": {"agree": 2, "disagree": 0}, "on_each_pair's_order": {"agree": 0, "disagree": 0, "too_close_to_tell": 1}}, "PBE0-D3(BJ) against ωB97M-V": {"on_each_member's_sign": {"agree": 2, "disagree": 0}, "on_each_pair's_order": {"agree": 0, "disagree": 0, "too_close_to_tell": 1}, "mean_difference": 0.0, "mean_absolute_difference_as_percent_of_the_mean_size": 0.3, "mean_absolute_difference_in_changes_between_members_as_percent_of_their_mean_size": null}, "r²SCAN-D4 against ωB97M-V": {"on_each_member's_sign": {"agree": 2, "disagree": 0}, "on_each_pair's_order": {"agree": 0, "disagree": 0, "too_close_to_tell": 1}, "mean_difference": 0.11, "mean_absolute_difference_as_percent_of_the_mean_size": 3.6, "mean_absolute_difference_in_changes_between_members_as_percent_of_their_mean_size": null}, "B2GP-PLYP-D3(BJ) against ωB97M-V": {"on_each_member's_sign": {"agree": 2, "disagree": 0}, "on_each_pair's_order": {"agree": 0, "disagree": 0, "too_close_to_tell": 1}, "mean_difference": 0.09, "mean_absolute_difference_as_percent_of_the_mean_size": 2.9, "mean_absolute_difference_in_changes_between_members_as_percent_of_their_mean_size": null}, "CCSD(T) against ωB97M-V": {"on_each_member's_sign": {"agree": 2, "disagree": 0}, "on_each_pair's_order": {"agree": 0, "disagree": 0, "too_close_to_tell": 1}, "mean_difference": 0.225, "mean_absolute_difference_as_percent_of_the_mean_size": 7.4, "mean_absolute_difference_in_changes_between_members_as_percent_of_their_mean_size": null}}}, {"quantity": "the threshold at 0 K of dissociative ionisation, in eV", "methods_and_checks": ["A threshold is the least energy that an electron has to bring for the parts at rest, with no barrier or resonance calculated, and a negative one means that the step gives out energy. Single points in PySCF, in a triple-zeta basis with diffuse functions (quadruple zeta for CCSD(T)), on ωB97X-D3(BJ) structures, with a shared spin–orbit shift and, unless the value is vertical, zero-point energy. A member may never have been made. Each ion has the lowest form that any start reached. Other isomers weren't searched for, and may lie lower. The check that follows covers only the members that are marked as within it. On 16 measured thresholds of dissociative ionisation (of halomethanes, three hydrides and three carbonyls), ωB97M-V is off by a mean of 0.25 eV (2.1%), which passes the limit of 3% that was set beforehand, as do its trends."], "members": [{"member": "e⁻ + TiCl(OMe)2 → TiCl(OMe)⁺ + OCH3 + 2 e⁻", "note": "ωB97M-V is 0.35 eV from CCSD(T) for this value, so the main value is unsure.", "ωB97M-V": 11.65, "PBE0-D3(BJ)": 11.56, "r²SCAN-D4": 11.62, "B2GP-PLYP-D3(BJ)": 11.76, "CCSD(T)": 12.0}, {"member": "e⁻ + Ti(OMe)3 → Ti(OMe)2⁺ + OCH3 + 2 e⁻", "ωB97M-V": 10.89, "PBE0-D3(BJ)": 10.82, "r²SCAN-D4": 10.89, "B2GP-PLYP-D3(BJ)": 10.98, "CCSD(T)": 11.21}], "agreement": {"margin": 0.05, "all methods": {"on_each_member's_sign": {"agree": 2, "disagree": 0}, "on_each_pair's_order": {"agree": 1, "disagree": 0}}, "PBE0-D3(BJ) against ωB97M-V": {"on_each_member's_sign": {"agree": 2, "disagree": 0}, "on_each_pair's_order": {"agree": 1, "disagree": 0}, "mean_difference": -0.08, "mean_absolute_difference_as_percent_of_the_mean_size": 0.7, "mean_absolute_difference_in_changes_between_members_as_percent_of_their_mean_size": 2.6}, "r²SCAN-D4 against ωB97M-V": {"on_each_member's_sign": {"agree": 2, "disagree": 0}, "on_each_pair's_order": {"agree": 1, "disagree": 0}, "mean_difference": -0.015, "mean_absolute_difference_as_percent_of_the_mean_size": 0.1, "mean_absolute_difference_in_changes_between_members_as_percent_of_their_mean_size": 3.9}, "B2GP-PLYP-D3(BJ) against ωB97M-V": {"on_each_member's_sign": {"agree": 2, "disagree": 0}, "on_each_pair's_order": {"agree": 1, "disagree": 0}, "mean_difference": 0.1, "mean_absolute_difference_as_percent_of_the_mean_size": 0.9, "mean_absolute_difference_in_changes_between_members_as_percent_of_their_mean_size": 2.6}, "CCSD(T) against ωB97M-V": {"on_each_member's_sign": {"agree": 2, "disagree": 0}, "on_each_pair's_order": {"agree": 1, "disagree": 0}, "mean_difference": 0.335, "mean_absolute_difference_as_percent_of_the_mean_size": 3.0, "mean_absolute_difference_in_changes_between_members_as_percent_of_their_mean_size": 3.9}}}, {"quantity": "the threshold at 0 K of dissociative attachment, with the electron on what remains, in eV", "methods_and_checks": ["A threshold is the least energy that an electron has to bring for the parts at rest, with no barrier or resonance calculated, and a negative one means that the step gives out energy. Single points in PySCF, in a triple-zeta basis with diffuse functions (quadruple zeta for CCSD(T)), on ωB97X-D3(BJ) structures, with a shared spin–orbit shift and, unless the value is vertical, zero-point energy. A member may never have been made. Each ion has the lowest form that any start reached. Other isomers weren't searched for, and may lie lower. Thresholds of attachment aren't checked against measurements."], "members": [{"member": "e⁻ + TiCl(OMe)2 → TiCl(OMe)⁻ + OCH3", "note": "ωB97M-V is 0.35 eV from CCSD(T) for this value, so the main value is unsure. In the reference determinant of B2GP-PLYP-D3(BJ), TiCl(OMe)⁻ is a mixture of spins (⟨S²⟩ is 0.99, against 0.75 for a pure doublet), which makes B2GP-PLYP-D3(BJ) less sure.", "ωB97M-V": 3.55, "PBE0-D3(BJ)": 3.73, "r²SCAN-D4": 3.86, "B2GP-PLYP-D3(BJ)": 3.9, "CCSD(T)": 3.9}, {"member": "e⁻ + Ti(OMe)3 → Ti(OMe)2⁻ + OCH3", "note": "In the reference determinant of B2GP-PLYP-D3(BJ), Ti(OMe)2⁻ is a mixture of spins (⟨S²⟩ is 1.08, against 0.75 for a pure doublet), which makes B2GP-PLYP-D3(BJ) less sure.", "ωB97M-V": 3.96, "PBE0-D3(BJ)": 4.05, "r²SCAN-D4": 4.21, "B2GP-PLYP-D3(BJ)": 4.25, "CCSD(T)": 4.26}], "agreement": {"margin": 0.05, "all methods": {"on_each_member's_sign": {"agree": 2, "disagree": 0}, "on_each_pair's_order": {"agree": 1, "disagree": 0}}, "PBE0-D3(BJ) against ωB97M-V": {"on_each_member's_sign": {"agree": 2, "disagree": 0}, "on_each_pair's_order": {"agree": 1, "disagree": 0}, "mean_difference": 0.135, "mean_absolute_difference_as_percent_of_the_mean_size": 3.6, "mean_absolute_difference_in_changes_between_members_as_percent_of_their_mean_size": 22.0}, "r²SCAN-D4 against ωB97M-V": {"on_each_member's_sign": {"agree": 2, "disagree": 0}, "on_each_pair's_order": {"agree": 1, "disagree": 0}, "mean_difference": 0.28, "mean_absolute_difference_as_percent_of_the_mean_size": 7.5, "mean_absolute_difference_in_changes_between_members_as_percent_of_their_mean_size": 14.6}, "B2GP-PLYP-D3(BJ) against ωB97M-V": {"on_each_member's_sign": {"agree": 2, "disagree": 0}, "on_each_pair's_order": {"agree": 1, "disagree": 0}, "mean_difference": 0.32, "mean_absolute_difference_as_percent_of_the_mean_size": 8.5, "mean_absolute_difference_in_changes_between_members_as_percent_of_their_mean_size": 14.6}, "CCSD(T) against ωB97M-V": {"on_each_member's_sign": {"agree": 2, "disagree": 0}, "on_each_pair's_order": {"agree": 1, "disagree": 0}, "mean_difference": 0.325, "mean_absolute_difference_as_percent_of_the_mean_size": 8.7, "mean_absolute_difference_in_changes_between_members_as_percent_of_their_mean_size": 12.2}}}]}